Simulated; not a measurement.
{"formula": "Gd2MoO6", "space_group": "C2/c", "property": "relaxed structure and formation energy", "method": {"name": "r²SCAN", "program": "dft", "known_error": "On oxides and halides in our tests, it missed measured formation enthalpies by 0.07 eV per atom and volumes by 1% on average. Its competing phases and elements may have used one too. Put on one zero, their energies agreed within 0.13 meV per atom in nine of ten, but about one magnetic run in fifty ended in another state."}, "notes": ["A learned potential took the relaxation's first steps, and DFT finished it. No distortion of lower symmetry was looked for, except any that an order of spins or orbitals brings, so the crystal may be unstable against one.", "The hull is built from a list of measured and predicted phases of these elements, in the same method. Most of those were relaxed by a learned potential and then loosely by DFT, which in a few left the potential's cell as it was.", "In our tests the cohesive energies of 22 transition metals missed by 0.4 eV per atom on average, and a compound carries its elements' errors in proportion.", "A label such as Gd1 counts that element's sites, in the structure's order.", "The formation energy is relative to ferromagnetic hcp Gd, bcc Mo and O₂ molecules.", "The gap in r²SCAN is typically 20 to 30% too narrow, by our tests.", "r²SCAN can choose the wrong magnetic order, or give one to a crystal that really has none."], "caution": "Some of these results are doubtful; see the notes after them.", "structure": {"cell": {"a": 16.542, "b": 11.184, "c": 5.421, "beta": 108.26}, "sites": [["Gd", "4e", 0, 0.1096, 0.25], ["Gd", "4e", 0, 0.6349, 0.25], ["Gd", "8f", 0.1689, 0.1166, 0.881], ["Mo", "8f", 0.1544, 0.3588, 0.4396], ["O", "8f", 0.073, 0.2367, 0.5862], ["O", "8f", 0.0808, 0.4668, 0.4848], ["O", "8f", 0.092, 0.0175, 0.0796], ["O", "8f", 0.1063, 0.2795, 0.1385], ["O", "8f", 0.2276, 0.2971, 0.736], ["O", "8f", 0.2337, 0.4469, 0.3619]], "relaxed_in": "r²SCAN", "before_relaxation": {"source": "a calculated one from the Materials Project", "space_group": "C2/c", "cell": {"a": 16.532, "b": 11.183, "c": 5.421, "beta": 108.27}, "sites": [["Gd", "4e", 0, 0.1093, 0.25], ["Gd", "4e", 0, 0.6348, 0.25], ["Gd", "8f", 0.1693, 0.1166, 0.8812], ["Mo", "8f", 0.1543, 0.3584, 0.4391], ["O", "8f", 0.0733, 0.2367, 0.5853], ["O", "8f", 0.0808, 0.4667, 0.484], ["O", "8f", 0.0921, 0.0173, 0.0791], ["O", "8f", 0.1062, 0.2794, 0.1373], ["O", "8f", 0.2278, 0.2972, 0.7362], ["O", "8f", 0.2335, 0.4467, 0.3618]]}}, "values": {"formation_energy_eV_per_atom": -3.147, "energy_above_hull_meV_per_atom": 0, "cohesive_energy_eV_per_atom": 6.56, "band_gap_eV": 2.42, "gap_is_direct": true, "least_direct_gap_eV": 2.42, "density_g_per_cm3": 7.06, "volume_Å3_per_atom": 13.23, "magnetic_order": "antiferromagnetic", "kind_of_order_is_decided_in_this_method": false, "net_moment_μB_per_formula_unit": 0.0, "dimensions_of_bonding": 3, "is_polar": false, "nearest_neighbours_Å": {"Mo–O": 1.79, "Gd–O": 2.2}, "neighbours": {"Gd1": "8 O (6 at 2.26 to 2.41 and 2 at 2.78 Å) [distorted GdO₈ cube]", "Gd2 and Gd3": "8 O at 2.20 to 2.69 Å", "Mo": "5 O (4 at 1.79 to 1.82 and 1 at 2.23 Å) [distorted MoO₅ trigonal bipyramid; 1 more O at 2.99 Å]", "O1": "1 Mo at 2.23 Å and 3 Gd (1 at 2.23, 1 at 2.30 and 1 at 2.33 Å)", "O2, O5 and O6": "1 Mo at 1.79 to 1.82 Å and 2 Gd at 2.42 to 2.60 Å", "O3": "4 Gd at 2.20 to 2.41 Å", "O4": "1 Mo at 1.81 Å and 3 Gd (1 at 2.47, 1 at 2.69 and 1 at 2.78 Å)"}, "shortest_distances_of_other_pairs_Å": {"Gd–Mo": 3.47, "Gd–Gd": 3.65, "Mo–Mo": 3.88}, "lowest_mixture_of_other_formulas": [{"formula": "Gd6MoO12", "space_group": "R-3", "share_of_atoms": 0.528, "formation_energy_eV_per_atom": -3.449, "structure_is_by_analogy": true}, {"formula": "Gd2Mo3O12", "space_group": "C2/c", "share_of_atoms": 0.472, "formation_energy_eV_per_atom": -2.701, "structure_is_from": "the Materials Project"}], "energy_above_that_mixture_meV_per_atom": -51}, "measured": ["Measured: band gap 3.28 eV (powder, absorption edge from reflection spectrum)."], "notes_on_the_results": {"notes": ["Through its 8 O, Gd1 shares edges with 10 Gd and 2 Mo. Through its 8 O, Gd2 shares edges with 6 Gd and 2 Mo, and corners with 4 Mo. Through its 8 O, Gd3 shares edges with 7 Gd and 1 Mo, and corners with 4 Mo. Through its 5 O, Mo shares edges with 3 Gd, and corners with 6 Gd.", "Another structure of this formula, one built by analogy with a form of Pr₂MoO₆, in space group I4_1/acd, lies 9 meV per atom above the crystal.", "The relaxed crystal is itself among the listed phases, one from the Materials Project, and the Materials Project or the COD lists a sample in its space group.", "The magnetic order is undecided, since the lowest states are too close to rank with confidence.", "The band gap is direct, at the zone-boundary point k = (1, 0, 0). The valence bands are as high at Γ, to within 0.01 eV. Here k is in the reciprocal axes of the conventional cell."]}, "run_times": {"relaxation_and_ground_state": ["The learned potential PET-OMat, first guess at the structure, which DFT may not use (36 atoms): 10 s on 4 vCPUs (AMD EPYC).", "r²SCAN single point, 3 runs (36 atoms, spin-polarised): from 1.9 min (24 k-points) to 5.2 min (105 k-points) on 4 vCPUs, summing to 10 min.", "r²SCAN single point, 56 runs (spin-polarised, light settings): from 12 s to 31 s (both of those: 36 atoms, 24 k-points) on 16 vCPUs (AMD EPYC), summing to 22 min.", "r²SCAN single point (36 atoms, 105 k-points, spin-polarised): 5 s on one H100 GPU.", "r²SCAN relaxation (36 atoms, 24 k-points, spin-polarised, 8 steps): 29 s on 16 vCPUs (AMD EPYC).", "r²SCAN single point with band energies (36 atoms, 105 k-points, bands at 53 k-points, spin-polarised): 7.7 min on 16 vCPUs (Intel Xeon).", "r²SCAN single point with band energies (36 atoms, 105 k-points, bands at 19 k-points, spin-polarised): 3.2 min on 4 vCPUs (AMD EPYC 9R45).", "Together these used 8.8 vCPU-hours and 5 s of an H100."]}}